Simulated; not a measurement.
{"formula": "GdVO4", "space_group": "I4_1/a", "property": "electronic permittivity and Born charges", "method": {"name": "HSE06 perturbation theory, with the ions held, on the structure from r²SCAN, in its magnetic order", "program": "dft", "known_error": "In our tests of HSE06 on 15 magnetic insulators, beside four in which it gave no value or didn't finish, the electronic permittivity was typically 6% from the measured one, and no crystal's mean error was much over 10%, except in two compounds of Eu, whose values were 20 and 51% too high."}, "notes": ["The indices and the reflectance, at normal incidence, hold well below the gap and above the vibrations, and the polarisability is by Clausius and Mossotti's relation. A single permittivity is a mean over directions, and the single index and the reflectance follow from the mean electronic permittivity. The principal indices are listed lowest first, and the birefringence is their spread.", "Tensors have x along a and y in the plane of a and b, and a Born tensor is that of the atom at its site's listed position, with a row for each direction of the field.", "The structure's stability wasn't tested in HSE06.", "The remaining notes are on the crystal's structure and ground state.", "In a wide-gap oxide of Ti, V, Nb, Ta, Mo or W, the gap in r²SCAN is typically 0 to 15% below the measured edge of absorption, by our tests.", "r²SCAN can choose the wrong magnetic order, or give one to a crystal that really has none."], "values": {"electronic_permittivity": 4.4, "refractive_index": 2.1, "principal_refractive_indices": [2.043, 2.124, 2.124], "birefringence": 0.08, "reflectance_below_the_gap": 0.126, "electronic_polarisability_Å3_per_formula_unit": 9.27, "electronic_permittivity_tensor": [[4.51, 0, 0], [0, 4.51, 0], [0, 0, 4.18]], "born_charges_e": [{"site": "Gd", "mean": 4.58, "tensor": [[4.68, 0.17, 0], [-0.17, 4.68, 0], [0, 0, 4.38]]}, {"site": "V", "mean": 4.54, "tensor": [[4.74, -0.25, 0], [0.25, 4.74, 0], [0, 0, 4.14]]}, {"site": "O", "mean": -2.28, "tensor": [[-1.87, -0.99, 0.39], [-1.04, -2.84, 1.01], [0.31, 1.03, -2.13]]}]}, "structure": {"origin_choice": 2, "cell": {"a": 5.071, "c": 11.372}, "sites": [["Gd", "4a", 0, 0.25, 0.125], ["V", "4b", 0, 0.25, 0.625], ["O", "16f", 0.1408, 0.0016, 0.2952]], "relaxed_in": "r²SCAN", "starting_structure": "a guess, made by putting other elements into a known structure and scaling its cell"}, "ground_state": {"method": "r²SCAN", "program": "dft", "energy_above_hull_meV_per_atom": 22, "magnetic_order": "antiferromagnetic"}, "notes_on_the_results": {"notes": ["The remaining notes are on the crystal's structure and ground state.", "The crystal's relaxation began in space group C2/c with 12 atoms in the primitive cell, and ended within 0.03 Å of the higher symmetry of space group I4_1/a.", "The crystal lies 22 meV per atom above another structure of this formula, a measured one (COD 1527824) in space group I4_1/amd."]}, "run_times": {"this_property": ["HSE06 single point (12 atoms, 16 k-points, spin-polarised): 10 s on 16 vCPUs (AMD EPYC).", "HSE06 DFPT permittivity and Born charges with their ground state (12 atoms, 16 k-points, further k-points of its own for the field's response, spin-polarised): 1.7 min on 16 vCPUs (AMD EPYC).", "Together these used 30 vCPU-minutes."]}}